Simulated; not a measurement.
{"formula": "Zr2Se3S3", "space_group": "Pm", "property": "dielectric response", "method": {"name": "r²SCAN perturbation theory for the field, and r²SCAN+rVV10 finite displacements for the vibrations, at 0 K", "program": "dft", "known_error": "In our tests against measurements, in r²SCAN, electronic permittivities over 5, in transition metals' compounds, were typically 16% too high (12 crystals), and static ones under 20 in those compounds were 13% off (10, mostly measured at room temperature)."}, "notes": ["In our tests on crystals that have gaps under 1.5 eV and no Pb or Bi, the electronic permittivity was up to 40% off.", "The indices and the reflectance, at normal incidence, hold well below the gap and above the vibrations, and the polarisability is by Clausius and Mossotti's relation. A single permittivity is a mean over directions, and the single index and the reflectance follow from the mean electronic permittivity. The principal indices are listed lowest first, and the birefringence is their spread.", "Tensors have x along a and y in the plane of a and b, and a Born tensor is that of the atom at its site's listed position, with a row for each direction of the field. An element's sites are numbered in the structure's order.", "The listed frequencies are harmonic, at Γ and transverse, with each degenerate set given once. Stability away from Γ wasn't calculated.", "The static permittivity is for a cell that keeps its shape, so it leaves out any part from a piezoelectric strain."], "caution": "Some of these results are doubtful; see the notes after them.", "values": {"static_permittivity": 10.9, "electronic_permittivity": 7.91, "ionic_permittivity": 3.0, "refractive_index": 2.81, "principal_refractive_indices": [2.372, 2.898, 3.114], "birefringence": 0.741, "reflectance_below_the_gap": 0.226, "electronic_polarisability_Å3_per_formula_unit": 30.5, "static_permittivity_tensor": [[9.99, 0, 0.16], [0, 16.6, 0], [0.16, 0, 6.08]], "electronic_permittivity_tensor": [[8.39, 0, 0.15], [0, 9.69, 0], [0.15, 0, 5.64]], "born_charges_e": [{"site": "Zr1", "mean": 3.5, "tensor": [[2.78, 0, 0.1], [0, 5.8, 0], [0.03, 0, 1.92]]}, {"site": "Zr2", "mean": 3.36, "tensor": [[2.72, 0, 0], [0, 5.6, 0], [0.02, 0, 1.76]]}, {"site": "Se1", "mean": -0.5, "tensor": [[0.37, 0, -0.16], [0, -1.6, 0], [-0.63, 0, -0.29]]}, {"site": "Se2", "mean": -1.79, "tensor": [[-2.11, 0, -0.03], [0, -2.35, 0], [0, 0, -0.91]]}, {"site": "Se3", "mean": -1.77, "tensor": [[-2.05, 0, -0.02], [0, -2.33, 0], [-0.02, 0, -0.93]]}, {"site": "S1", "mean": -1.03, "tensor": [[-1.0, 0, 0.16], [0, -1.63, 0], [0.61, 0, -0.47]]}, {"site": "S2", "mean": -0.91, "tensor": [[-0.46, 0, -0.25], [0, -1.73, 0], [-0.7, 0, -0.54]]}, {"site": "S3", "mean": -0.85, "tensor": [[-0.25, 0, 0.2], [0, -1.76, 0], [0.69, 0, -0.55]]}], "infrared_active_frequencies_cm-1": [71, 81, 91, 108, 120, 129, 135, 145, 156, 169, 195, 202, 215, 223, 237, 248, 266, 276, 286, 417, 528], "permittivity_that_each_adds": [0.0, 0.0, 0.0, 0.01, 0.0, 0.0, 0.01, 0.56, 0.02, 0.17, 0.08, 0.01, 0.02, 0.86, 0.85, 0.11, 0.03, 0.12, 0.08, 0.04, 0.01], "other_optical_frequencies_cm-1": [], "highest_polar_longitudinal_frequency_cm-1": 530}, "structure": {"cell": {"a": 5.344, "b": 3.707, "c": 9.338, "beta": 97.82}, "sites": [["Zr", "1a", 0, 0, 0], ["Zr", "1b", 0.4259, 0.5, 0.6782], ["Se", "1a", 0.1746, 0, 0.495], ["Se", "1a", 0.4753, 0, 0.8962], ["Se", "1b", 0.9498, 0.5, 0.7826], ["S", "1a", 0.5941, 0, 0.5193], ["S", "1b", 0.2358, 0.5, 0.1633], ["S", "1b", 0.8482, 0.5, 0.1671]], "relaxed_in": "r²SCAN+rVV10", "starting_structure": "a calculated one from the Materials Project"}, "ground_state": {"method": "r²SCAN+rVV10", "program": "dft", "energy_above_hull_meV_per_atom": 50, "magnetic_order": "none"}, "notes_on_the_results": {"notes": ["Light that passes straight through the layers has indices of 2.896 and 3.114, which differ by 0.217. The least direct gap is only 0.94 eV in r²SCAN+rVV10, whose gaps are usually too narrow, so the electronic permittivity and the figures that grow with it may be too large. In our tests r²SCAN's ε∞ was 7% above measurement in GaAs, but 29% in Cu₂O, whose band edge has d states.", "For a field straight across the layers the static permittivity is 6.08. Of the 3.00 that the ions add to the mean permittivity, 0.86 comes from the vibration at 223 cm⁻¹ (kinetic energy 49% Zr and 45% S), 0.85 from that at 237 cm⁻¹ (55% S and 44% Zr) and 0.56 from that at 145 cm⁻¹ (63% Se, 23% S and 14% Zr). The polar vibrations' mean frequency, weighted by what each adds and taken over inverse squares, is 201 cm⁻¹.", "The lowest optical vibration's kinetic energy is 51% Se, 29% S and 20% Zr, and the highest one's 99% S.", "The remaining notes are on the crystal's structure and ground state.", "At its size, the gap in r²SCAN+rVV10 is typically 20 to 40% too narrow, by our tests, and can be under half the real one."]}, "run_times": {"this_property": ["r²SCAN+rVV10 finite-difference Γ-point phonons with their ground state (8 atoms, 126 k-points): 8.0 min on 4 vCPUs (Intel Xeon Platinum 8488C).", "r²SCAN DFPT permittivity and Born charges with their ground state (8 atoms, 126 k-points, 480-point k-mesh for the density and further k-points of its own for the field's response): 92 s on 16 vCPUs (AMD EPYC).", "Together these used 57 vCPU-minutes."]}}